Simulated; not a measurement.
{"formula": "Li2AgPO4", "space_group": "I-42m", "property": "orbital make-up of the electronic states", "method": {"name": "r²SCAN, with Löwdin's projections of the states", "program": "our DFT code", "known_error": "In our tests on 61 crystals, our DFT code and VASP agreed within 0.05 eV on a centre and 1 point on a share nine times in ten, but another choice of orbitals often changes a share by 10 to 60% of itself, and typically moves a centre by 0.1 eV, or by 0.3 for an early metal's d and 0.7 for a metal's p."}, "notes": ["Our DFT code projects the states on free atoms' orbitals, made orthogonal by Löwdin's method, and our own script averages over energy, so counts and shares are approximate.", "A shell's centre is the mean energy of the middle 80% of its filled states, over all its element's atoms, and its marks are the means around their 10% and 90% points. Its count includes its share of the bonds, so a formally empty shell has one too.", "What a shell has below the lowest energy that is counted, as in the 2s bands of N, O and F, is left out, so its count can be short.", "Energies are from the valence-band top, and states are counted down to −12 eV. A shell may have gaps between its marks, so its centre is a mean and needn't be a level. Weight in a distant band can pull a mark far out, and the centre too.", "The shares of the highest filled and the lowest empty state are means over any states that are degenerate with them. Those within 0.3 eV can differ, since a flatter band nearby can outweigh that state.", "The remaining notes are on the crystal's structure and ground state.", "r²SCAN puts Cu's and Ag's filled d levels too high, so such a compound's gap is typically 0.8 to 1.5 eV too narrow, and can close."], "caution": "Some of these results are doubtful; see the notes after them.", "structure": {"cell": {"a": 4.827, "c": 7.415}, "sites": [["Li", "4d", 0, 0.5, 0.25], ["Ag", "2a", 0, 0, 0], ["P", "2b", 0, 0, 0.5], ["O", "8i", 0.1828, 0.1828, 0.3765]], "relaxed_in": "r²SCAN", "starting_structure": "a calculated one from the Alexandria database"}, "values": {"filled_shells": {"Ag 4d": {"electrons_per_atom": 9.9, "centre_eV": -1.78, "lower_mark_eV": -3.7, "upper_mark_eV": -0.7}, "P 3p": {"electrons_per_atom": 1.1, "centre_eV": -6.22, "lower_mark_eV": -6.7, "upper_mark_eV": -4.1}, "O 2p": {"electrons_per_atom": 5.1, "centre_eV": -3.99, "lower_mark_eV": -7.0, "upper_mark_eV": -1.5}}, "shares_within_0.3_eV_of_the_valence_band_top_percent": {"Ag 4d": 54, "O 2p": 44, "the rest": 2}, "shares_within_0.3_eV_of_the_conduction_band_bottom_percent": {"O 2p": 4, "Ag 4d": 1, "the rest": 95}, "shares_of_the_highest_filled_state_percent": {"Ag 4d": 51, "O 2p": 47, "the rest": 1}, "shares_of_the_lowest_empty_state_percent": {"O 2p": 2, "Ag 4d": 1, "the rest": 98}}, "ground_state": {"method": "r²SCAN", "program": "our DFT code", "energy_above_hull_meV_per_atom": 22, "magnetic_order": "none"}, "notes_on_the_results": {"notes": ["The rest of the states lies in shells that aren't named, such as most elements' outer s, or in no orbital, as between the atoms. At the conduction-band bottom it is so large that the named shells are a poor description. Most metals' empty p shells aren't projected on, so their neighbours' counts and shares take in part of that weight."]}, "run_times": {"this_property": ["Our DFT code, r²SCAN single point with density of states (8 atoms, 7×7×7 k-mesh, 15×15×15 k-mesh for the density of states): 23 s on 16 vCPUs (Intel Xeon)."]}}